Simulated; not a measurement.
{"formula": "Rh5SnSi", "space_group": "P4/mmm", "property": "relaxed structure and formation energy", "method": {"name": "r²SCAN", "program": "dft", "known_error": "On alloys and other crystals with few anions or none in our tests, it missed measured formation enthalpies by 0.05 eV per atom and volumes by 1.5% on average. Its competing phases and elements may have used any of our builds. Put on one zero, their energies agreed within 0.13 meV per atom in nine of ten, but about one magnetic run in fifty ended in another state."}, "notes": ["A learned potential took the relaxation's first steps, and DFT finished it. No distortion of lower symmetry was looked for, except any that an order of spins or orbitals brings, so the crystal may be unstable against one.", "The values with spin–orbit coupling rest on a further run, with no atom moved. All the others leave it out.", "The hull is built from a list of measured and predicted phases of these elements, in the same method. Most of those were relaxed by a learned potential and then loosely by DFT, which in a few left the potential's cell as it was.", "In our tests the cohesive energies of 22 transition metals missed by 0.4 eV per atom on average, and a compound carries its elements' errors in proportion.", "The states at the Fermi level are averaged over about 0.1 eV.", "A label such as Rh1 counts that element's sites, in the structure's order.", "The formation energy is relative to fcc Rh, grey Sn and diamond Si.", "Our list of phases has no other structure of this formula, so none was compared.", "r²SCAN puts grey tin, the reference for Sn, about 0.1 eV per atom too far below white tin, the metal (against the real difference in Mehl et al., arXiv:2010.07168). So a metal's formation energy can be about 0.1 eV too high for each Sn atom, as our fit to measured intermetallics also finds, with a wide scatter. That changes its energy above the hull only where elemental Sn is a competing phase."], "structure": {"cell": {"a": 4.014, "c": 6.461}, "sites": [["Rh", "1a", 0, 0, 0], ["Rh", "4i", 0, 0.5, 0.2907], ["Sn", "1c", 0.5, 0.5, 0], ["Si", "1b", 0, 0, 0.5]], "relaxed_in": "r²SCAN", "before_relaxation": {"source": "a calculated one from the Alexandria database", "space_group": "P4/mmm", "cell": {"a": 4.047, "c": 6.536}, "sites": [["Rh", "1a", 0, 0, 0], ["Rh", "4i", 0, 0.5, 0.2912], ["Sn", "1c", 0.5, 0.5, 0], ["Si", "1b", 0, 0, 0.5]]}}, "values": {"formation_energy_eV_per_atom": -0.4, "energy_above_hull_meV_per_atom": 86, "cohesive_energy_eV_per_atom": 5.42, "band_gap_eV": 0.0, "states_at_fermi_level_per_eV_per_atom": 0.72, "unenhanced_sommerfeld_coefficient_mJ_per_K2_per_mol_of_atoms": 1.69, "density_g_per_cm3": 10.55, "volume_Å3_per_atom": 14.87, "magnetic_order": "none", "formation_energy_with_spin_orbit_eV_per_atom": -0.396, "band_gap_with_spin_orbit_eV": 0.0, "states_at_fermi_level_with_spin_orbit_per_eV_per_atom": 0.74, "dimensions_of_bonding": 3, "is_polar": false, "nearest_neighbours_Å": {"Rh–Si": 2.42, "Rh–Rh": 2.7, "Rh–Sn": 2.75}, "neighbours": {"Rh1": "8 Rh at 2.75 Å and 4 Sn at 2.84 Å", "Rh2": "2 Si at 2.42 Å (112° apart), 7 Rh (1 at 2.70, 2 at 2.75 and 4 at 2.84 Å) and 2 Sn at 2.75 Å", "Sn": "12 Rh (8 at 2.75 and 4 at 2.84 Å) [cuboctahedron]", "Si": "8 Rh at 2.42 Å [cube]"}, "lowest_mixture_of_other_formulas": [{"formula": "Rh3Sn", "space_group": "I4/mmm", "share_of_atoms": 0.571, "formation_energy_eV_per_atom": -0.289, "structure_is_from": "our own calculations"}, {"formula": "Rh2Si", "space_group": "Pnma", "share_of_atoms": 0.429, "formation_energy_eV_per_atom": -0.748, "structure_is_from": "the Materials Project"}], "energy_above_that_mixture_meV_per_atom": 86}, "notes_on_the_results": {"notes": ["No lower state came from starting with parallel or opposed spins."]}, "run_times": {"relaxation_and_ground_state": ["The learned potential PET-MAD, first guess at the structure, which DFT may not use (7 atoms): 12 s on 4 vCPUs (AMD EPYC).", "r²SCAN single point, 11 runs: from 8 s (7 atoms, 294 k-points, light settings) to 41 s (14 atoms, 144 k-points, spin-polarised, light settings) on 4 vCPUs (Intel Xeon), summing to 3.5 min.", "r²SCAN relaxation (7 atoms, 384 k-points, 5 steps): 36 s on 4 vCPUs (Intel Xeon).", "r²SCAN relaxation (7 atoms, 810 k-points, 4 steps): 7 s on 16 vCPUs (Intel Xeon).", "r²SCAN single point with band energies (7 atoms, 392 k-points, bands at 193 k-points): 17 s on 4 vCPUs (Intel Xeon).", "r²SCAN single point with density of states (7 atoms, 245 k-points, 1,960-point k-mesh for the density of states): 14 s on 4 vCPUs (Intel Xeon).", "r²SCAN+SOC single point with density of states (7 atoms, 245 k-points, 1,960-point k-mesh for the density of states): 11 s on 16 vCPUs (AMD EPYC).", "Together these used 24 vCPU-minutes."]}}